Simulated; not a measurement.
{"formula": "Ba8Ir2Au", "space_group": "C2/m", "property": "Mössbauer parameters", "of": {"nucleus": "197Au"}, "method": {"name": "r²SCAN", "program": "dft", "known_error": "Those of linear gold(I) were 11 to 38% too small, and those of square-planar gold(III) up to 1.9 mm/s off, most of all where the measured one is near zero."}, "notes": ["Spin–orbit coupling is left out, which can move the gradients at and beside Ir and Au. In our tests it moved some heavy elements' by next to nothing, and Bi's in Bi₂Se₃ by over half.", "The line was fitted to shifts from −1.47 to +2.45 mm/s, so one outside that range may be further off."], "structure": {"cell": {"a": 14.46, "b": 11.078, "c": 6.624, "beta": 91.88}, "sites": [["Ba", "4i", 0.184, 0, 0.7371], ["Ba", "4i", 0.3992, 0, 0.2521], ["Ba", "8j", 0.1103, 0.2333, 0.2385], ["Ir", "4i", 0.3834, 0, 0.7541], ["Au", "2a", 0, 0, 0]], "relaxed_in": "r²SCAN", "starting_structure": "a calculated one from the Alexandria database"}, "values": {"sites": {"Au": {"isomer_shift_mm_per_s": null, "quadrupole_splitting_mm_per_s": 0.85, "Vzz_1e21_V_per_m2": 7.85, "asymmetry": 0.3, "Vzz_axis": "at 16° to its shortest bond (to Ba)"}}}, "ground_state": {"method": "r²SCAN", "program": "dft", "energy_above_hull_meV_per_atom": null, "magnetic_order": "none"}, "notes_on_the_results": {"notes": ["The parameters are for atoms at rest. Velocities are for the γ ray of 77.3 keV. The splitting has the sign of eQVzz, for the ground level's tabulated quadrupole moment Q of +547 mb (Stone, IAEA, INDC(NDS)-0833, 2021).", "At Au the isomer shift comes out as +8.38 mm/s.", "By Löwdin's projections in the DFT code, Au's d orbitals hold 9.72 electrons, and dxy + dx²−y² − (dxz + dyz)/2 − dz² is +0.02, with z along the axis of Vzz. These counts move charge from anions to cations, so they compare only between sites with like neighbours, and to about 0.03 electron. A positive imbalance makes Vzz more positive, but uneven p orbitals, which aren't counted, often outweigh it.", "The isomer shift is against a source in Pt, from the density at the nucleus by a straight line that is fitted to the measured shifts of 12 sites. It misses those by nearly a fifth of their range, so the shift isn't given as a value.", "The remaining notes are on the crystal's structure and ground state.", "We don't give the energy above the hull, which is in doubt."]}, "run_times": {"this_property": ["r²SCAN single point with electric field gradients (11 atoms, 336 k-points): 3.2 min on 4 vCPUs (Intel Xeon).", "r²SCAN single point with electric field gradients on a coarser k-mesh as a check (11 atoms, 192 k-points): 1.8 min on 4 vCPUs (Intel Xeon).", "r²SCAN single point (11 atoms, 192 k-points): 19 s on 16 vCPUs (AMD EPYC).", "Together these used 25 vCPU-minutes."]}}